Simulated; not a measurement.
{"step": "Ru(CH2CHCHCH2)* + O* → Ru* + CH2CHCHCH2O*", "face": "Ru(10-11)", "about": "Part of a network of reactions for the thermal atomic layer deposition of Ru on itself. The slab was cut from the crystal at rev-vdW-DF2's lattice (a = 2.711, c = 4.276 Å), and is 6.5 Å thick, with its lowest 50% of atoms held. In rev-vdW-DF2 its surface energy is 10% above that of the lowest face that was tried, (0001). In rev-vdW-DF2's tests of this slab with Cl, CO and an adatom, a finer k-mesh than the energies' moved an energy of adsorption by up to 0.02 eV (1.0%), a wider cell (where the site was the same) by 0.008 eV (0.4%), and more held layers by 0.09 eV (4.8%), where the percentages are of those energies' mean size.", "method": "Plane-wave PAW DFT in our DFT code. rev-vdW-DF2 made the structures and vibrations, from starts that learned potentials proposed, and r²SCAN+rVV10, optB88-vdW and RPBE are single points on those structures. optB88-vdW is close kin to rev-vdW-DF2, so their agreement shows little, and RPBE has no dispersion, so it binds large fragments too weakly. A star marks what is adsorbed. Each fragment is alone in its cell on a clean face, where a film that grows is crowded and rough. Energies are electronic, with no zero-point energy unless they say so. The slab is Ru56, with its lowest 28 atoms held, in a cell of 0.93 nm² by 25 Å, with a dipole correction. Its k-mesh is 2×2 shifted for structures and 3×3 for energies, which are extrapolated from a Gaussian smearing of 0.2 eV. Each energy had a search for lower electronic states. rev-vdW-DF2's also tested for a magnet, and the other methods have spin only where it found one. Wavenumbers are with the slab held still, so by the reduced mass the stretch of a bond to one of its atoms is too low, by up to about half where that atom is much the lighter. Reactants and products are each at their lowest found, and apart, from runs that aren't among those timed here. Atoms count as bonded within 1.22 times the sum of their covalent radii plus 0.1 Å, and hollows of different stacking aren't told apart.", "search": "The learned potential PET-MAD began 32 scans, and refined the lowest, which it also tried at 24 other places. Another learned potential climbed from 32 copies of the lowest tops. DFT tried 1 of the lowest paths, and a lower one may exist. Moves between sites and conformers are taken to be faster than the step. One calculator jumped between all these structures, which is the likely cause of any warning on its trajectory's energy.", "known_errors": ["Against 15 barriers of small molecules on Ru, Rh, Ir and NiAl, derived from measurements (three are those of functionals that match molecular beams, one of them RPBE), the mean absolute error was 0.41 eV (46% of the mean size) in rev-vdW-DF2, 0.50 (55%) in r²SCAN+rVV10, 0.35 (39%) in optB88-vdW and 0.16 (18%) in RPBE. On average rev-vdW-DF2 put the 7 from the gas 0.56 eV (77%) too low, the 5 splittings on the surface 0.29 eV (31%) too low and the 3 recombinations 0.28 eV (22%) too high. In rev-vdW-DF2, 29 differences between them of over 0.2 eV (0.87 on average) were 58% off, and 86% had the right sign. So rev-vdW-DF2 missed our pass mark (0.2 eV and 25%, with differences under 50% off and 85% right in sign). RPBE met it. Trends between faces are barely tested. No measured case had a halogen, a precursor or a large ligand, or was on Mo or a silicide.", "In all 26 whole reactions that were checked against tabulated enthalpies (of metal halides, carbonyls and RuO₄), all four methods put the way from the gaseous precursor to the film too far uphill, by a mean 1.6 to 1.9 eV a molecule (47% to 57% of the mean size). Their spread doesn't show this error, and how it's shared among the steps is unknown.", "A random 162 steps were searched again on PET-MAD alone, about three times as hard and from another seed. In rev-vdW-DF2 its top was over 0.1 eV lower (about 14% of a typical barrier) in 24, and that much higher in 11. Only 10 of the lower ones were converged saddles that lead to the products, and those were at most 0.5 eV lower.", "As a test of the program alone, VASP made r²SCAN+rVV10 single points on the same structures for 1099 steps of smaller fragments without spin. Its barriers differed from our DFT code's by a mean 0.004 eV (0.6% of their mean size), and by at most 0.03."], "outcome": "On the lowest proposed path DFT couldn't converge this step's saddle, so the barrier is only an estimate, which may be too high or too low. The top is no stationary point: DFT relaxed it with its reacting coordinates held where PET-MAD's path was highest, and with springs on any other bond within the adsorbate that was about to part. ", "reaction_energy_eV": {"rev-vdW-DF2": 0.66, "r²SCAN+rVV10": 0.7, "optB88-vdW": 0.72, "RPBE": 0.89, "range": "0.23 eV, 31% of their mean size (0.06 eV without RPBE)", "signs": "agree"}, "in_rev-vdW-DF2": {"apart": {"Ru(CH2CHCHCH2)*": "Ru to 4 Ru; C to 2 Ru; C to 1 Ru", "O*": "O to 3 Ru", "Ru*": "Ru to 4 Ru", "CH2CHCHCH2O*": "C to 2 Ru (×2); H to 1 Ru (×2); C to 1 Ru; O to 2 Ru"}, "at_the_top": {"bonds_to_the_slab_Å": {"Ru1–Ru(s)": [2.43, 2.44, 2.54, 2.62], "C5–Ru(s)": [2.3], "C7–Ru(s)": [2.43], "C9–Ru(s)": [2.17], "O12–Ru(s)": [2.03, 2.04, 2.19]}, "own_bonds_Å": {"C2–C5": 1.42, "C5–C7": 1.44, "Ru1–C9": 2.43, "C7–C9": 1.46}, "bader_charge_e": -0.93, "bader_charges_e": {"Ru1": 0.04, "C2": 0.1, "C5": -0.11, "C7": -0.11, "C9": -0.21, "O12": -0.85}, "work_function_eV": {"clean": 5.2, "with_it": 4.2}, "d_band_centre_of_the_bonded_atoms_when_clean_eV": -1.38, "largest_move_of_a_slab_atom_Å": 0.17, "wavenumbers_cm-1": "399i 76 99 116 129 141 195 229 266 327 333 413 456 495 525 640 722 816 830 869 982 1001 1023 1053 1141 1190 1308 1357 1376 1439 2626 2897 2929 3012 3047 3137"}}, "run_times": ["a search for a fragment's poses with the learned potential PET-MAD (67 atoms): 1,157 s on 16 vCPUs (Intel Xeon).", "a search for a step's saddles with the learned potential PET-MAD (68 atoms): 1,730 s on 16 vCPUs (AMD EPYC).", "rev-vdW-DF2 search for a saddle and its ends in our DFT code, with the learned potential PET-MAD choosing the steps (68 atoms): 1,019 s on 16 vCPUs (AMD EPYC).", "rev-vdW-DF2 relaxation of a slab in our DFT code (56 atoms): 27 s on 16 vCPUs (AMD EPYC).", "rev-vdW-DF2 single point on a slab in our DFT code, with a search for lower electronic states, 3 runs (56 to 68 atoms): 19 to 386 s each on 16 vCPUs (AMD EPYC).", "r²SCAN+rVV10 single point on a slab in our DFT code, with a search for lower electronic states, 2 runs (56 to 68 atoms): 107 to 247 s each on 16 vCPUs (AMD EPYC, Intel Xeon).", "optB88-vdW single point on a slab in our DFT code, with a search for lower electronic states, 2 runs (56 to 68 atoms): 68 to 176 s each on 16 vCPUs (Intel Xeon).", "RPBE single point on a slab in our DFT code, with a search for lower electronic states, 2 runs (56 to 68 atoms): 29 to 77 s each on 16 vCPUs (AMD EPYC, Intel Xeon).", "searches for saddles and their ends with a learned potential, and not DFT (68 atoms): 22 s on one shared H100.", "rev-vdW-DF2 force constants of an adsorbate by finite differences in our DFT code, 2 runs (68 atoms): 506 to 988 s each on 16 vCPUs (AMD EPYC, Intel Xeon)."]}